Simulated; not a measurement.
{"formula": "Mn3Ga2Cl8", "space_group": "C2/m", "property": "effective masses", "method": {"name": "r²SCAN+U+rVV10 without spin–orbit coupling or phonons, as the bare bands' conductivity masses, averaged over each edge's carriers at 300 K", "program": "The DFT code and BoltzTraP2 26.3.1"}, "notes": ["The layers lie in the bc plane.", "A carrier's mass is the harmonic mean over directions.", "The distance to the next band is the least at one k-point, among the states within 0.1 eV of the edge.", "The masses are averaged over magnetic domains.", "The moments are held in their order, which a real crystal may have lost at 300 K. Another order, even of nearly the same energy, can halve or double a heavy mass.", "These masses can depend strongly on the U, and with the same U two codes differed by a quarter in one of our tests. Real carriers in such a crystal may hop as small polarons, which are left out.", "The remaining notes are on the crystal's structure and ground state.", "In our tests on five chlorides and bromides, the gap in r²SCAN with a U was up to 1.5 eV too narrow.", "r²SCAN+U+rVV10 can choose the wrong magnetic order, or give one to a crystal that really has none."], "caution": "Some of these results are doubtful; see the notes after them.", "values": {"electron_mass_mₑ": 6.6, "electron_masses_by_direction_mₑ": {"at 2° from the normal to the ab plane": 3.9, "at 2° from a": 7.5, "along b": 16}, "electron_mass_within_layers_mₑ": 6.5, "electron_density_of_states_mass_mₑ": 5.2, "effective_density_of_conduction_states_at_300_K_per_cm3": 3e+20, "distance_to_the_next_conduction_band_of_its_spin_eV": 0.01, "hole_mass_mₑ": 2.9, "hole_masses_by_direction_mₑ": {"at 15° from the normal to the bc plane": 2.2, "at 15° from c": 3.3, "along b": 3.7}, "hole_mass_within_layers_mₑ": 3.4, "hole_density_of_states_mass_mₑ": 3.4, "effective_density_of_valence_states_at_300_K_per_cm3": 1.6e+20, "distance_to_the_next_valence_band_of_its_spin_eV": 0.02}, "structure": {"cell": {"a": 14.701, "b": 7.418, "c": 6.454, "beta": 107.88}, "sites": [["Mn", "2a", 0, 0, 0], ["Mn", "4h", 0, 0.2584, 0.5], ["Ga", "4i", 0.2812, 0, 0.8452], ["Cl", "4i", 0.0995, 0, 0.401], ["Cl", "4i", 0.3914, 0, 0.5591], ["Cl", "8j", 0.0998, 0.2392, 0.8963]], "relaxed_in": "r²SCAN+U+rVV10 (U = 1.7 eV on Mn)", "starting_structure": "a calculated one from the Alexandria database"}, "ground_state": {"method": "r²SCAN+U+rVV10", "program": "dft", "energy_above_hull_meV_per_atom": 78, "magnetic_order": "antiferromagnetic"}, "notes_on_the_results": {"notes": ["The magnetic cell is twice as large as the crystal's primitive cell. That folds the bands, so the next band can be the same one, brought from another wavevector."], "on_the_method": {"known_error": "We have no test on magnets or on bands as narrow as its electrons', whose masses depend strongly on the functional and the U, and whose real carriers often hop as small polarons."}}, "run_times": {"this_property": ["r²SCAN+U+rVV10 single point with band energies, 8 runs (26 atoms, 108 k-points, spin-polarised): from 30 s (bands at 51 k-points) to 2.9 min (bands at 160 k-points) on 16 vCPUs, summing to 15 min.", "BoltzTraP2, band interpolation and Boltzmann transport (26 atoms, 24 bands, 501 irreducible k-points): 14 s on 4 vCPUs (Intel Xeon).", "Together these used 3.9 vCPU-hours."]}}